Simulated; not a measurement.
{"formula": "PaRuB4", "space_group": "Cmmm", "property": "Mössbauer parameters", "of": {"nucleus": "99Ru"}, "method": {"name": "r²SCAN", "program": "dft", "known_error": "In our tests its isomer shifts missed 11 measured ones by 0.06 mm/s on average, of a range of 1.9."}, "notes": ["The parameters are for atoms at rest. Velocities are for the γ ray of 89.4 keV. The coupling is eQVzz, for the excited level's tabulated quadrupole moment Q of +231 mb (Stone, IAEA, INDC(NDS)-0833, 2021).", "The isomer shift is against Ru metal, from the density at the nucleus by a straight line that is fitted to the measured shifts of 11 sites. Four of those are complex ions, which we calculated in salts of our own choice. We haven't compared this nucleus's calculated couplings with measured ones.", "Spin–orbit coupling is left out, which can move the gradients at and beside Pa. In our tests it moved some heavy elements' by next to nothing, and Bi's in Bi₂Se₃ by over half.", "The remaining notes are on the crystal's structure and ground state.", "Few compounds of Pa have been made, so a missing competing phase is likelier than usual.", "DFT can miss strong correlation in the 5f bands of protactinium, so the real states at the Fermi level may be quite different."], "structure": {"cell": {"a": 7.339, "b": 9.412, "c": 3.597}, "sites": [["Pa", "4i", 0, 0.1999, 0], ["Ru", "4g", 0.311, 0, 0], ["B", "4h", 0.1222, 0, 0.5], ["B", "4j", 0, 0.4089, 0.5], ["B", "8q", 0.2229, 0.3417, 0.5]], "relaxed_in": "r²SCAN", "starting_structure": "a calculated one from the Alexandria database"}, "values": {"sites": {"Ru": {"isomer_shift_mm_per_s": -0.22, "quadrupole_coupling_mm_per_s": -0.11, "Vzz_1e21_V_per_m2": -1.46, "asymmetry": 0.59, "Vzz_axis": "along b"}}}, "ground_state": {"method": "r²SCAN", "program": "dft", "energy_above_hull_meV_per_atom": 0, "magnetic_order": "none"}, "notes_on_the_results": {"notes": ["By Löwdin's projections, Ru's d orbitals hold 7.02 electrons, and dxy + dx²−y² − (dxz + dyz)/2 − dz² is −0.07, with z along the axis of Vzz. These counts move charge from anions to cations, so they compare only between sites with like neighbours, and to about 0.03 electron. A positive imbalance makes Vzz more positive, but uneven p orbitals, which aren't counted, often outweigh it."]}, "run_times": {"this_property": ["r²SCAN single point with electric field gradients (12 atoms, 1,458 k-points): 32 s on 16 vCPUs (Intel Xeon).", "r²SCAN single point with electric field gradients (12 atoms, 686 k-points): 83 s on 4 vCPUs (Intel Xeon).", "r²SCAN single point (12 atoms, 686 k-points): 73 s on 4 vCPUs (Intel Xeon).", "Together these used 19 vCPU-minutes."]}}